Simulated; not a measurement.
{"formula": "C24H12Cl4N4O2S8", "space_group": "P-1", "property": "relaxed structure and formation energy", "method": {"name": "r²SCAN+rVV10", "program": "dft", "known_error": "On molecular and organic crystals with hydrogen in our tests, none with a Hubbard U, it put 14 formation energies 0.1 eV per atom below their measured enthalpies, and made volumes 5% too small, on average. Its competing phases and elements may have used any of our builds. Put on one zero, their energies agreed within 0.13 meV per atom in nine of ten, but about one magnetic run in fifty ended in another state."}, "notes": ["The hull is built from a list of measured and predicted phases of these elements, in the same method. Most of those were relaxed by a learned potential and then loosely by DFT, which in a few left the potential's cell as it was.", "The states at the Fermi level are averaged over about 0.1 eV.", "The formation energy leaves out zero-point energy, which matters with so much hydrogen, and in our tests those of compounds rich in N–H bonds lay 0.06 to 0.19 eV per atom below their measured enthalpies.", "The cohesive energy is relative to free atoms, and not to free molecules.", "An organic compound can lie far above the hull and still keep, since its bonds change only over high barriers.", "The groups are judged by their atoms' distances, and leave out bonds to metals.", "A label such as C1 counts that element's sites, in the structure's order.", "The formation energy is relative to graphite, H₂ molecules, O₂ molecules, N₂ molecules, orthorhombic S₈ and Cl₂ molecules.", "Our list of phases has no other structure of this formula, so none was compared."], "values": {"formation_energy_eV_per_atom": 0.021, "energy_above_hull_meV_per_atom": 344, "cohesive_energy_eV_per_atom": 4.94, "band_gap_eV": 0.0, "states_at_fermi_level_per_eV_per_atom": 0.1, "unenhanced_sommerfeld_coefficient_mJ_per_K2_per_mol_of_atoms": 0.23, "density_g_per_cm3": 1.93, "volume_Å3_per_atom": 12.55, "magnetic_order": "none", "covalent_groups_of_non_metals_per_formula_unit": {"C9H6N2S4": 2, "C6Cl4O2": 1}, "dimensions_of_bonding": 0, "is_polar": false, "nearest_neighbours_Å": {"H–N": 1.04, "C–H": 1.08, "C–O": 1.26, "C–N": 1.33, "C–C": 1.34, "C–Cl": 1.72, "C–S": 1.72}, "neighbours": {"C1": "2 N at 1.33 and 1.36 Å and 1 C at 1.44 Å", "C2 and C4": "1 H at 1.08 Å, 1 N at 1.36 Å and 1 C at 1.38 Å (N–C–C 106 to 110°)", "C3": "2 C at 1.35 and 1.44 Å (129° apart) and 1 S at 1.75 Å", "C5, C6 and C9": "1 H at 1.08 to 1.09 Å, 1 C at 1.34 to 1.35 Å and 1 S at 1.72 to 1.73 Å (C–C–S 117 to 118°)", "C7": "1 O at 1.26 Å and 2 C at 1.44 Å", "C8 and C12": "1 C at 1.37 Å and 2 S at 1.74 Å", "C10 and C11": "2 C at 1.37 to 1.44 Å (122 to 123° apart) and 1 Cl at 1.72 Å", "H1": "1 N at 1.04 Å, facing 1 O at 1.72 Å (N–H···O 163°)", "H2, H3, H4, H5 and H6": "1 C at 1.08 to 1.09 Å", "O": "1 C at 1.26 Å", "N1": "2 C at 1.33 and 1.36 Å (105° apart)", "N2": "1 H at 1.04 Å and 2 C at 1.36 Å (C–N–C 107°)", "S1, S2, S3 and S4": "2 C at 1.72 to 1.75 Å (95 to 96° apart)", "Cl1 and Cl2": "1 C at 1.72 Å"}, "lowest_mixture_of_other_formulas": [{"formula": "C", "share_of_atoms": 0.426}, {"formula": "NH4Cl", "space_group": "P-43m", "share_of_atoms": 0.333, "formation_energy_eV_per_atom": -0.706, "structure_is_from": "the Materials Project"}, {"formula": "S", "share_of_atoms": 0.13}, {"formula": "CO2", "space_group": "Pa-3", "share_of_atoms": 0.056, "formation_energy_eV_per_atom": -1.384, "structure_is_from": "the Materials Project"}, {"formula": "S2Cl2", "space_group": "Fdd2", "share_of_atoms": 0.037, "formation_energy_eV_per_atom": -0.269, "structure_is_from": "the Materials Project"}, {"formula": "N2", "space_group": "P4_2/mnm", "share_of_atoms": 0.018, "formation_energy_eV_per_atom": -0.047, "structure_is_from": "the Materials Project"}], "energy_above_that_mixture_meV_per_atom": 344}, "measured": ["Measured at 293 K: a = 3.757 Å, b = 12.243 Å, c = 15.804 Å, α = 94.00°, β = 94.09° and γ = 97.86° (Journal of the American Chemical Society, 2007; COD 4109850). The relaxed volume is 5.3% smaller. In the measured cell, the relaxed fractional coordinates put every atom but H within 0.08 Å of its measured place, and every H within 0.26 Å. A measured place of H is often rough, above all where it was found with X-rays, which hardly see H and put it too near the atom that it is bonded to.", "Measured: volume 13.26 Å³/atom (293 K, diffraction)."], "structure": {"cell": {"a": 3.66, "b": 12.116, "c": 15.585, "alpha": 94.49, "beta": 95.04, "gamma": 98.54}, "sites": [["C", "2i", 0.0239, 0.1149, 0.2844], ["C", "2i", 0.0905, 0.0374, 0.6549], ["C", "2i", 0.1364, 0.1909, 0.222], ["C", "2i", 0.1569, 0.9521, 0.5974], ["C", "2i", 0.1857, 0.3043, 0.23], ["C", "2i", 0.3069, 0.6978, 0.1478], ["C", "2i", 0.3335, 0.5752, 0.5573], ["C", "2i", 0.3508, 0.2508, 0.0779], ["C", "2i", 0.3646, 0.8102, 0.1542], ["C", "2i", 0.4015, 0.466, 0.5796], ["C", "2i", 0.4493, 0.6057, 0.475], ["C", "2i", 0.4683, 0.2508, 0.9966], ["H", "2i", 0.1198, 0.7764, 0.6132], ["H", "2i", 0.1321, 0.355, 0.2867], ["H", "2i", 0.1193, 0.126, 0.6471], ["H", "2i", 0.2088, 0.6475, 0.198], ["H", "2i", 0.2493, 0.9517, 0.5337], ["H", "2i", 0.3127, 0.8658, 0.2083], ["O", "2i", 0.1802, 0.6379, 0.606], ["N", "2i", 0.0212, 0.0049, 0.2715], ["N", "2i", 0.083, 0.8558, 0.6367], ["S", "2i", 0.2175, 0.1262, 0.1229], ["S", "2i", 0.3274, 0.3719, 0.1431], ["S", "2i", 0.3894, 0.6281, 0.0519], ["S", "2i", 0.4834, 0.1264, 0.9343], ["Cl", "2i", 0.2919, 0.4316, 0.6804], ["Cl", "2i", 0.3929, 0.7381, 0.4496]], "relaxed_in": "r²SCAN+rVV10", "before_relaxation": {"source": "a measured one from the Crystallography Open Database", "space_group": "P-1", "cell": {"a": 3.757, "b": 12.243, "c": 15.804, "alpha": 94, "beta": 94.09, "gamma": 97.86}, "sites": [["C", "2i", 0.0136, 0.1123, 0.2822], ["C", "2i", 0.1034, 0.0371, 0.6568], ["C", "2i", 0.1261, 0.1894, 0.2195], ["C", "2i", 0.1688, 0.9539, 0.601], ["C", "2i", 0.1705, 0.3002, 0.2273], ["C", "2i", 0.3, 0.6981, 0.1453], ["C", "2i", 0.3351, 0.5755, 0.5566], ["C", "2i", 0.3455, 0.249, 0.0771], ["C", "2i", 0.3546, 0.8082, 0.1514], ["C", "2i", 0.4053, 0.4664, 0.5794], ["C", "2i", 0.4506, 0.6046, 0.4743], ["C", "2i", 0.4667, 0.2503, 0.9967], ["H", "2i", 0.1029, 0.781, 0.6186], ["H", "2i", 0.124, 0.3434, 0.2774], ["H", "2i", 0.1479, 0.116, 0.6465], ["H", "2i", 0.2442, 0.6525, 0.1906], ["H", "2i", 0.2569, 0.9627, 0.5447], ["H", "2i", 0.2979, 0.8463, 0.2011], ["O", "2i", 0.1881, 0.6374, 0.605], ["N", "2i", 0.0084, 0.0039, 0.2692], ["N", "2i", 0.0931, 0.8583, 0.6404], ["S", "2i", 0.2156, 0.1253, 0.122], ["S", "2i", 0.3157, 0.3687, 0.1409], ["S", "2i", 0.3924, 0.6293, 0.0507], ["S", "2i", 0.4896, 0.1278, 0.9354], ["Cl", "2i", 0.2946, 0.4328, 0.6796], ["Cl", "2i", 0.3917, 0.736, 0.4485]]}}, "notes_on_the_results": {"notes": ["DFT reaches this structure both by itself and after a learned potential has taken the relaxation's first steps. No distortion of lower symmetry was looked for, except any that an order of spins or orbitals brings, so the crystal may be unstable against one.", "Its volume ends 5% smaller than in the measured structure from which it began. The calculation leaves out thermal and zero-point expansion.", "The strongest bonds, judged by their lengths, form separate C₉H₆N₂S₄ and C₆O₂Cl₄ groups, and the shortest contact between those is H–O at 1.72 Å. Between atoms other than H it is O–N at 2.73 Å.", "No moments survive from a start with parallel spins.", "Its Fermi level lies about 0.6 eV below a gap of about 1.1 eV, with 2 holes between them for every 54 atoms."]}, "run_times": {"relaxation_and_ground_state": ["The learned potential PET-MAD, first guess at the structure, which DFT may not use (54 atoms): 36 s on 4 vCPUs (AMD EPYC).", "r²SCAN+rVV10 single point, 4 runs (54 atoms): from 14 s (60 k-points, light settings) to 29 s (16 k-points, spin-polarised) on 16 vCPUs, summing to 90 s.", "r²SCAN+rVV10 relaxation, 4 runs (54 atoms): from 33 s (24 k-points, 11 steps) to 5.3 min (64 k-points, 14 steps) on 16 vCPUs, summing to 9.3 min.", "r²SCAN+rVV10 single point with band energies (54 atoms, 84 k-points, bands at 196 k-points): 46 s on 16 vCPUs (AMD EPYC).", "Together these used 3.1 vCPU-hours."]}}